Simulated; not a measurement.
{"formula": "SrMn2CrF8", "space_group": "Cmmm", "property": "infrared spectrum", "method": {"name": "r²SCAN+U (U = 1.7 eV on Mn and 1 eV on Cr), from the harmonic vibrations at Γ and the Born charges, with those charges from Berry phases, and with the electronic permittivity in HSE06", "program": "dft", "known_error": "In our tests of r²SCAN on 200 measured infrared and Raman lines of 41 crystals, half of the frequencies were within 1.6% and nine in ten within 7%, soft ones worst, but no intensity was compared with a measurement; none of those tests was on a magnet."}, "notes": ["In our tests HSE06's electronic permittivity was 5% below the measured one in MnO, and 7 to 25% below PBEsol+U's in four oxides.", "By symmetry, the optical modes are 5Ag + 3B1g + 3B2g + 4B3g, seen in Raman spectra alone; 6B1u + 5B2u + 6B3u, seen in infrared spectra alone; and Au, seen in neither.", "Only a few kinds of bond are examined in naming a mode's motion, so it may also stretch others.", "The lines are at their harmonic, transverse frequencies. Stability away from Γ wasn't calculated. Intensities are areas, averaged over directions and for a mole of the formula as it's written. A relative one has the largest as 100, and is null where symmetry forbids the line. Brackets give the direction of the field that is absorbed. Only the main shares of the kinetic energy are given.", "The remaining notes are on the crystal's structure and ground state.", "In our tests on five chlorides and bromides, the gap in r²SCAN with a U was up to 1.5 eV too narrow. We have tested no fluoride, whose gap may be several eV too narrow.", "r²SCAN+U can choose the wrong magnetic order, or give one to a crystal that really has none."], "caution": "Some of these results are doubtful; see the notes after them.", "values": {"infrared_active_lines": 17, "strongest_line_cm-1": 427, "its_intensity_km_per_mol": 554, "total_intensity_km_per_mol": 2864, "highest_polar_longitudinal_frequency_cm-1": 529, "lines": [{"frequency_cm-1": 27, "symmetry": "B1g", "relative_intensity": null, "raman_active": true, "kinetic_energy": "F 100%"}, {"frequency_cm-1": 52, "symmetry": "B3u (∥ a)", "relative_intensity": 10, "raman_active": false, "kinetic_energy": "F 47%, Sr 46%"}, {"frequency_cm-1": 95, "symmetry": "B2u (∥ b)", "relative_intensity": 3, "raman_active": false, "kinetic_energy": "Sr 47%, F 32%, Cr 21%"}, {"frequency_cm-1": 99, "symmetry": "B1u (∥ c)", "relative_intensity": 0, "raman_active": false, "kinetic_energy": "Mn 38%, F 27%, Sr 25%"}, {"frequency_cm-1": 108, "symmetry": "B3g", "relative_intensity": null, "raman_active": true, "kinetic_energy": "Mn 78%, F 22%"}, {"frequency_cm-1": 117, "symmetry": "B3g", "relative_intensity": null, "raman_active": true, "kinetic_energy": "F 91%"}, {"frequency_cm-1": 125, "symmetry": "B1g", "relative_intensity": null, "raman_active": true, "kinetic_energy": "F 100%"}, {"frequency_cm-1": 147, "symmetry": "B3u (∥ a)", "relative_intensity": 0, "raman_active": false, "kinetic_energy": "F 66%, Sr 17%, Cr 15%"}, {"frequency_cm-1": 148, "symmetry": "Au", "relative_intensity": null, "raman_active": false, "kinetic_energy": "F 100%"}, {"frequency_cm-1": 164, "symmetry": "B3u (∥ a)", "relative_intensity": 25, "raman_active": false, "kinetic_energy": "F 83%"}, {"frequency_cm-1": 168, "symmetry": "B2u (∥ b)", "relative_intensity": 13, "raman_active": false, "kinetic_energy": "F 51%, Mn 36%"}, {"frequency_cm-1": 176, "symmetry": "B2g", "relative_intensity": null, "raman_active": true, "kinetic_energy": "Mn 84%, F 16%"}, {"frequency_cm-1": 188, "symmetry": "B3g", "relative_intensity": null, "raman_active": true, "kinetic_energy": "F 100%", "motion": "stretches Mn–F"}, {"frequency_cm-1": 193, "symmetry": "B2u (∥ b)", "relative_intensity": 36, "raman_active": false, "kinetic_energy": "Cr 62%, F 22%", "motion": "stretches Cr–F"}, {"frequency_cm-1": 203, "symmetry": "B1g", "relative_intensity": null, "raman_active": true, "kinetic_energy": "F 100%"}, {"frequency_cm-1": 243, "symmetry": "B1u (∥ c)", "relative_intensity": 17, "raman_active": false, "kinetic_energy": "Sr 43%, Cr 31%, F 25%"}, {"frequency_cm-1": 249, "symmetry": "Ag", "relative_intensity": null, "raman_active": true, "kinetic_energy": "Mn 76%, F 24%"}, {"frequency_cm-1": 254, "symmetry": "B2g", "relative_intensity": null, "raman_active": true, "kinetic_energy": "F 97%", "motion": "stretches Cr–F"}, {"frequency_cm-1": 261, "symmetry": "B3u (∥ a)", "relative_intensity": 24, "raman_active": false, "kinetic_energy": "Mn 64%, Cr 20%", "motion": "stretches Mn–F"}, {"frequency_cm-1": 265, "symmetry": "B1u (∥ c)", "relative_intensity": 98, "raman_active": false, "kinetic_energy": "F 73%, Mn 24%", "motion": "stretches Mn–F"}, {"frequency_cm-1": 269, "symmetry": "B2u (∥ b)", "relative_intensity": 16, "raman_active": false, "kinetic_energy": "F 86%"}, {"frequency_cm-1": 280, "symmetry": "B3g", "relative_intensity": null, "raman_active": true, "kinetic_energy": "F 87%", "motion": "stretches Mn–F"}, {"frequency_cm-1": 311, "symmetry": "B2u (∥ b)", "relative_intensity": 78, "raman_active": false, "kinetic_energy": "F 71%, Mn 28%", "motion": "stretches Mn–F"}, {"frequency_cm-1": 313, "symmetry": "B1u (∥ c)", "relative_intensity": 31, "raman_active": false, "kinetic_energy": "F 90%", "motion": "stretches Mn–F"}, {"frequency_cm-1": 334, "symmetry": "B3u (∥ a)", "relative_intensity": 13, "raman_active": false, "kinetic_energy": "F 88%"}, {"frequency_cm-1": 335, "symmetry": "Ag", "relative_intensity": null, "raman_active": true, "kinetic_energy": "F 88%", "motion": "stretches Mn–F and Cr–F"}, {"frequency_cm-1": 337, "symmetry": "B2g", "relative_intensity": null, "raman_active": true, "kinetic_energy": "F 87%", "motion": "stretches Mn–F"}, {"frequency_cm-1": 364, "symmetry": "Ag", "relative_intensity": null, "raman_active": true, "kinetic_energy": "F 100%"}, {"frequency_cm-1": 366, "symmetry": "B1u (∥ c)", "relative_intensity": 27, "raman_active": false, "kinetic_energy": "F 73%, Cr 19%"}, {"frequency_cm-1": 408, "symmetry": "Ag", "relative_intensity": null, "raman_active": true, "kinetic_energy": "F 91%", "motion": "stretches Mn–F"}, {"frequency_cm-1": 427, "symmetry": "B3u (∥ a)", "relative_intensity": 100, "raman_active": false, "kinetic_energy": "F 68%, Cr 31%", "motion": "stretches Cr–F"}, {"frequency_cm-1": 457, "symmetry": "B1u (∥ c)", "relative_intensity": 24, "raman_active": false, "kinetic_energy": "F 74%, Cr 24%", "motion": "stretches Cr–F"}, {"frequency_cm-1": 468, "symmetry": "Ag", "relative_intensity": null, "raman_active": true, "kinetic_energy": "F 97%", "motion": "stretches Mn–F and Cr–F"}]}, "structure": {"cell": {"a": 7.025, "b": 7.389, "c": 6.79}, "sites": [["Sr", "2a", 0, 0, 0], ["Mn", "4l", 0, 0.5, 0.2631], ["Cr", "2d", 0, 0, 0.5], ["F", "4i", 0, 0.327, 0], ["F", "4j", 0, 0.3159, 0.5], ["F", "8o", 0.1983, 0, 0.2843]], "relaxed_in": "r²SCAN+U (U = 1.7 eV on Mn and 1 eV on Cr)", "starting_structure": "a calculated one from the Alexandria database"}, "ground_state": {"method": "r²SCAN+U", "program": "dft", "energy_above_hull_meV_per_atom": 78, "magnetic_order": "antiferromagnetic"}, "notes_on_the_results": {"notes": ["The second strongest line, at 265 cm⁻¹, is 98% as strong as the strongest, so a small error could make them change places.", "The Born charges, as means over directions and each element's atoms, are 2.46 for Sr, 2.31 for Mn, 2.18 for Cr and −1.16 for F. A line's dipole needn't follow from the mean Born charges, since their principal values run from −1.62 to −0.63 for F.", "The lowest vibration at Γ, at 27 cm⁻¹, is too near zero to tell whether the crystal would distort."]}, "run_times": {"this_property": ["r²SCAN+U finite-difference Γ-point phonons with their ground state (24 atoms, 48 k-points, spin-polarised): 2.2 min on 16 vCPUs (AMD EPYC).", "r²SCAN+U single point with Berry-phase polarisation, 18 runs (24 atoms, 108 k-points, spin-polarised): 15 to 74 s each on 16 vCPUs, summing to 10 min.", "HSE06 single point (24 atoms, 16 k-points, spin-polarised): 4.0 min on 16 vCPUs (Intel Xeon).", "HSE06 DFPT permittivity and Born charges with their ground state (24 atoms, 16 k-points, further k-points of its own for the field's response, spin-polarised): 2.6 min on 32 vCPUs (AMD EPYC).", "Together these used 5.7 vCPU-hours."]}}